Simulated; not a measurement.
{"formula": "TaMn2Pd9", "space_group": "P4/mmm", "property": "magnetic ground state among collinear orders", "method": {"name": "r²SCAN", "program": "dft", "known_error": "On metals of V to Ni other than oxides and halides in our tests, it told rightly whether a magnet has a net moment or is an antiferromagnet in 82 of 96, made strong magnets' net moments 14% too large on average, and gave moments to 13 of 22 that have no magnetic order. Its competing phases and elements may have used any of our builds. Put on one zero, their energies agreed within 0.13 meV per atom in nine of ten, but about one magnetic run in fifty ended in another state."}, "notes": ["The moments are spins alone, and a site's is that within a sphere whose radius is about 0.4 of its atom's shortest bond.", "A label such as Pd3 counts that element's sites, in the structure's order.", "The values with spin–orbit coupling rest on a further run, with no atom moved and the spins started along c. All the others leave it out.", "Plain r²SCAN's moments in the antiferromagnetic metals that we tested were about right where the measured ones are large, but 1 to 2 μB too high where those are about 2 μB or less. Plain r²SCAN also gives moments, small or large, to many metals that have no magnetic order."], "caution": "Some of these results are doubtful; see the notes after them.", "values": {"magnetic_order": "antiferromagnetic", "kind_of_order_is_decided_in_this_method": false, "net_moment_μB_per_formula_unit": 0.0, "site_moments_μB": {"Mn": [4.21, -4.21], "Pd3": [0.08, -0.08], "Pd4": [0.05, -0.05]}, "with_spin_orbit": {"sizes_of_spin_moments_μB": {"Mn": 4.21}}, "without_it_on_the_same_k_points": {"sizes_of_spin_moments_μB": {"Mn": 4.21}}, "list_of_orders": [{"order": "the ground state's order (spins opposed in all of the Mn–Mn pairs at 3.79 Å, none at 3.92 Å and all at 7.95 Å)", "energy_meV_per_magnetic_atom": -1.6}, {"order": "spins opposed in none of the Mn–Mn pairs at 3.79 Å, none at 3.92 Å and all at 7.95 Å", "energy_meV_per_magnetic_atom": -0.3}, {"order": "parallel spins", "energy_meV_per_magnetic_atom": 0}, {"order": "spins opposed in all of the Mn–Mn pairs at 3.79 Å, none at 3.92 Å and none at 7.95 Å", "energy_meV_per_magnetic_atom": 4.1}]}, "structure": {"cell": {"a": 3.916, "c": 11.741}, "sites": [["Ta", "1a", 0, 0, 0], ["Mn", "2g", 0, 0, 0.3386], ["Pd", "1c", 0.5, 0.5, 0], ["Pd", "2e", 0, 0.5, 0.5], ["Pd", "2h", 0.5, 0.5, 0.331], ["Pd", "4i", 0, 0.5, 0.1629]], "relaxed_in": "r²SCAN", "starting_structure": "a calculated one from the Alexandria database"}, "ground_state": {"method": "r²SCAN", "program": "dft", "energy_above_hull_meV_per_atom": 16}, "notes_on_the_results": {"notes": ["By their coarse meshes of k-points, the list's energies can be several meV off.", "The magnetic order is undecided, since the lowest states are too close to rank with confidence. One of them has a net moment of 9.0 μB per formula unit, and the values are for another. Spins are opposed in all of the Mn–Mn pairs at 3.79 Å and in none at 3.92 Å. The spins form alternating (001) layers, 3.8 to 8.0 Å apart.", "This is the lowest state found from 13 collinear starts. The list's distances and energies, per Mn, are from rougher runs with fewer k-points, on the structure relaxed from parallel spins. With the full k-points, and relaxed only where that promised a gain, this state lies 3.1 meV per Mn below parallel spins. Relaxing this order promised next to no gain, so its structure is the one to which the parallel start relaxed. The list leaves out further states, from +14.6 up."]}}